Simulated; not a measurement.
{"formula": "KBa2AsO", "space_group": "P4/mmm", "property": "spin–orbit splittings at the band edges", "method": {"name": "r²SCAN with spin–orbit coupling", "program": "dft", "known_error": "In our tests on 11 semiconductors with no atom heavier than tellurium, r²SCAN's split-off energies were typically 5% under the measured ones (in Carrier and Wei, arXiv:cond-mat/0403409), while its gaps are usually too narrow, and its spin splittings have had only one test against measurement (Sakano et al., arXiv:1205.3005)."}, "notes": ["The bands, and so the gap, were made self-consistent with spin–orbit coupling, with no atom moved.", "The crystal has an inversion, which with time reversal keeps every level twofold, so no band's spins are split."], "caution": "The crystal's structure or ground state is in some doubt; see the notes after the results.", "structure": {"cell": {"a": 5.284, "c": 5.062}, "sites": [["K", "1a", 0, 0, 0], ["Ba", "2e", 0, 0.5, 0.5], ["As", "1c", 0.5, 0.5, 0], ["O", "1b", 0, 0, 0.5]], "relaxed_in": "r²SCAN+rVV10", "starting_structure": "a calculated one from the Alexandria database"}, "values": {"r²SCAN_gap_without_the_coupling_eV": 0.76, "r²SCAN_gap_with_the_coupling_eV": 0.68, "valence_top_at": "Γ", "conduction_bottom_at": "Γ", "valence_spin_splitting_meV": 0, "valence_spin_splitting_coefficient_α_eV_Å": 0, "conduction_spin_splitting_meV": 0, "conduction_spin_splitting_coefficient_α_eV_Å": 0}, "ground_state": {"method": "r²SCAN+rVV10", "program": "dft", "energy_above_hull_meV_per_atom": 38, "magnetic_order": "none"}, "notes_on_the_results": {"notes": ["Without the coupling, the valence edge at Γ has three levels within 31 meV. With it, the second pair of levels there lies 64 meV lower than the first, and the third 255 meV lower. The closest fit to one threefold level has a split-off energy of 222 meV. That doesn't count as a value, since the fit misses one of the levels by 21 meV.", "Without the coupling, the conduction edge isn't a threefold level that lies clear of the other bands, so it gets no split-off energy.", "The remaining notes are on the crystal's structure and ground state.", "At its size, the gap in r²SCAN+rVV10 is typically 20 to 40% too narrow, by our tests, and can be under half the real one."]}, "run_times": {"this_property": ["r²SCAN single point, 2 runs (5 atoms): 5 s (72 k-points) and 9 s (250 k-points) on 4 vCPUs (Intel Xeon).", "r²SCAN single point with band energies, 2 runs (5 atoms, 150 k-points): 7 s (bands at 3 k-points) and 12 s (bands at 90 k-points) on 4 vCPUs (Intel Xeon).", "r²SCAN+SOC single point with band energies (5 atoms, 96 k-points, with a search for the band edges over many further k-points): 5 s on 16 vCPUs (Intel Xeon).", "Together these used 3.5 vCPU-minutes."]}}